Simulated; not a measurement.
{"formula": "Ca2Ni6P5", "space_group": "I4/mmm", "property": "plasma frequency and Fermi velocity", "method": {"name": "r²SCAN", "program": "The DFT code and BoltzTraP2 26.3.1", "known_error": "In our tests on 28 metals, its plasma frequencies missed the measured ones by 13% in the median and were mostly too high, most of all in the magnets Fe and FeSn, at 1.7 and 2.6 times the measured."}, "notes": ["BoltzTraP2 interpolated the bands from 1872 irreducible k-points. The sums over the Fermi surface are at 300 K, without spin–orbit coupling. The plasma frequency is Drude's, unscreened. All electrons are taken to have one mean free path λ, which isn't calculated. Correlations that make electrons heavier are left out."], "values": {"plasma_frequency_eV": 4.1, "rms_fermi_velocity_1e5_m_per_s": 4.04, "resistivity_times_mean_free_path_1e-16_ohm_m2": 12.3, "lowest_plasma_frequency_eV": 3.2, "highest_plasma_frequency_eV": 4.48, "resistivity_times_mean_free_path_along_best_axis_1e-16_ohm_m2": 10.5, "resistivity_times_mean_free_path_along_worst_axis_1e-16_ohm_m2": 19.0}, "structure": {"cell": {"a": 3.846, "c": 23.719}, "sites": [["Ca", "4e", 0, 0, 0.1519], ["Ni", "4d", 0, 0.5, 0.25], ["Ni", "8g", 0, 0.5, 0.0533], ["P", "2a", 0, 0, 0], ["P", "4e", 0, 0, 0.3002], ["P", "4e", 0, 0, 0.3978]], "relaxed_in": "r²SCAN", "starting_structure": "a calculated one, made by putting other elements into a structure from the Materials Project or the Crystallography Open Database and relaxing it with the learned potential PET-OMat"}, "ground_state": {"method": "r²SCAN", "program": "dft", "energy_above_hull_meV_per_atom": 16, "magnetic_order": "none"}, "notes_on_the_results": {"notes": ["The plasma frequency is 4.48 eV in the ab plane and 3.20 along c, with a root mean square of 4.10. On their own k-mesh, these sums have 0.53 states per eV and atom at the Fermi level.", "The resistivity times λ is 10.5 × 10⁻¹⁶ Ω m² in the ab plane and 19.0 along c, with a harmonic mean of 12.3."]}, "run_times": {"this_property": ["r²SCAN single point with band energies (13 atoms, 256 k-points, bands at 51 k-points): 20 s on 4 vCPUs (AMD EPYC).", "r²SCAN single point with band energies, 9 runs (13 atoms, 256 k-points): from 9 s (bands at 119 k-points) to 53 s (bands at 273 k-points) on 16 vCPUs (AMD EPYC), summing to 4.3 min.", "BoltzTraP2, band interpolation and Boltzmann transport, 5 runs (13 atoms, 8 bands): from 4 s (51 irreducible k-points) to 32 s (1,872 irreducible k-points) on 4 vCPUs (AMD EPYC), summing to 55 s.", "Together these used 74 vCPU-minutes."]}}